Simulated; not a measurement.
{"formula": "GaAl3N4", "space_group": "Cm", "property": "point defect", "of": {"defect": "N vacancy", "site": ["N", "2a", 0.4357, 0, 0.7633]}, "method": {"name": "r²SCAN supercell at one k-point, searched from several starting structures in PBEsol, corrected for its size, and set against HSE06's band edges", "program": "VASP 6.6.1, with our DFT code for the band edges and the permittivity, and pydefect 0.10.1 for the correction", "known_error": "Seven anion vacancies' levels were 0.6 eV from measured ones on average; formation energies were 0.5 eV off for Schottky and Frenkel pairs, nearly all in halides, and a like calculation of neutral oxygen vacancies was 0.8 eV off."}, "notes": ["The remaining notes are on the crystal's structure and ground state.", "The gap in r²SCAN is typically 20 to 30% too narrow, by our tests."], "caution": "Some of these results are doubtful; see the notes after them.", "values": {"host_band_gap_eV": 4.89, "stable_charges": [3, 2, 1, 0, -1], "transition_levels": [{"charges": "+3/+2", "above_valence_band_eV": 0.64, "below_conduction_band_eV": 4.25}, {"charges": "+2/+1", "above_valence_band_eV": 0.72, "below_conduction_band_eV": 4.17}, {"charges": "+1/0", "above_valence_band_eV": 3.86, "below_conduction_band_eV": 1.03}, {"charges": "0/-1", "above_valence_band_eV": 4.29, "below_conduction_band_eV": 0.6}], "formation_energy_with_fermi_level_at_valence_band_top_eV": {"+3": -1.44, "+2": -0.8, "+1": -0.08, "0": 3.78, "-1": 8.07, "-2": 13.07, "-3": 18.55}, "formation_energy_with_fermi_level_in_mid_gap_eV": 2.37, "growth_for_these_energies": {"favours_the_defect": "most", "chemical_potentials_from_elements_at_0_K_eV": {"N": -1.31}, "in_equilibrium_with": ["elemental Ga", "solid AlN from the Materials Project"]}, "opposite_growth": {"chemical_potentials_from_elements_at_0_K_eV": {"N": -1.03}, "in_equilibrium_with": ["N₂ gas at 1000 K and 1 bar"], "adds_to_formation_energy_eV": 0.28}, "unpaired_electrons": {"+3": 0, "+2": 1, "+1": 0, "0": 1, "-1": 0}, "capture_of_a_carrier": {"charge_before": 0, "captures": "hole", "zero_phonon_line_eV": 3.86, "relaxation_energy_eV": 0.8, "mean_phonon_energy_meV": 58, "huang_rhys_factor": 13.8, "classical_barrier_to_nonradiative_capture_eV": 2.92, "emission_peak_if_radiative_eV": 3.06, "emission_width_at_300_K_eV": 0.56}}, "structure": {"cell": {"a": 11.437, "b": 3.125, "c": 5.41, "beta": 118.23}, "sites": [["Ga", "2a", 0, 0, 0], ["Al", "2a", 0.2479, 0, 0.5825], ["Al", "2a", 0.4992, 0, 0.4999], ["Al", "2a", 0.7503, 0, 0.0836], ["N", "2a", 0.1937, 0, 0.1936], ["N", "2a", 0.4357, 0, 0.7633], ["N", "2a", 0.6886, 0, 0.6899], ["N", "2a", 0.9389, 0, 0.2791]], "relaxed_in": "r²SCAN", "starting_structure": "an ordered model of a disordered alloy, made by putting other elements into a structure from the Materials Project or the Crystallography Open Database and relaxing it with the learned potential PET-OMat"}, "ground_state": {"method": "r²SCAN", "program": "our DFT code", "energy_above_hull_meV_per_atom": 5, "magnetic_order": "none"}, "notes_on_the_results": {"notes": ["Charges from +3 to −3 were calculated, in a supercell of 64 atoms whose images lie 9.7 Å apart. There, at one mean-value k-point, away from Γ, VASP relaxed 21 defect structures with PBEsol, and then, with r²SCAN, the best at each charge that the defect held. A relaxation stops, often at its first step in the second functional, once it is predicted to gain under 4 meV more in the first or 8 meV in the second, and that gain is counted. One that runs out of steps may have up to 50 meV left. The size correction (after Kumagai and Oba) uses a static permittivity of 8.1 to 9.4 by axis. Of three sites it is on the one that is lowest at a charge of +3, by 0.50 and 0.76 eV in PBEsol. Its other charges were started only there, and on another site its levels may differ. Of the four sites that N has, only three were calculated.", "Aligned by the mean electrostatic potential, HSE06's valence-band top lies 0.64 eV below r²SCAN's, and its conduction-band bottom 0.14 eV above r²SCAN's, whose gap is 4.12 eV with the supercell's settings. Unless it is said below, a deep level stays put while those edges move, so its depth changes by that edge's shift.", "At a charge of +3, its 2 nearest Al (at first 1.89 Å away) move by 0.4 to 0.6 Å outwards, and its 2 nearest Ga (at first 1.93 Å away) move about 0.35 Å outwards. At a charge of +2, with one unpaired electron and 47% of the atoms' spin on two Ga and two N, its 2 nearest Al (at first 1.89 Å away) move by 0.2 to 0.5 Å outwards, and its 2 nearest Ga (at first 1.93 Å away) move about 0.1 Å outwards. At a charge of +1, its 2 nearest Al (at first 1.89 Å away) move about 0.15 Å outwards, and its 2 nearest Ga (at first 1.93 Å away) move about 0.05 Å inwards. At a charge of 0, with one unpaired electron and 44% of the atoms' spin on two Ga, its 2 nearest Al (at first 1.89 Å away) move about 0.05 Å outwards, and its 2 nearest Ga (at first 1.93 Å away) move about 0.1 Å inwards. At a charge of −1, its 2 nearest Al (at first 1.89 Å away) move about 0.05 Å inwards, and its 2 nearest Ga (at first 1.93 Å away) move about 0.15 Å inwards.", "These energies put the crystal 5 meV per atom above its competing phases of other formulas, which is within the functional's error, so it is taken as level with them, which narrows the chemical potentials' range or fixes them.", "At a charge of 0 the defect can capture a hole from the valence-band top, which frees 3.86 eV. The atoms then move, by 2.3 amu^½ Å in mass-weighted distance, and give 0.80 eV to phonons, so the emission peaks at 3.06 eV. Of that relaxation, 0.23 eV is the correction for the cell's size, mostly for the ions' polarisation beyond it. The motion and its forces are only those within the cell. By the forces that set off that motion, the phonons' mean energy is 58 meV, and so the Huang–Rhys factor is 14. That makes the band 0.51 eV wide at half its height in the cold, and 0.56 eV at 300 K. The two states' parabolas cross 2.9 eV up, which is the classical barrier to capture without light. Any error in HSE06's gap passes into these energies. Stiff modes rule the phonons' mean energy, so the Huang–Rhys factor is a lower bound. In our tests in GaN, this method's emission peaks were 0.15 to 0.9 eV too low.", "N₂ is taken as no richer than at 1000 K and 1 bar, and all else is at 0 K. With the Fermi level less than 0.48 eV above the valence-band top its energy is below zero, so it would form until it had pushed the Fermi level back.", "The size correction reaches 2.2 eV, so the energy at a charge of +3 and −3 is less sure. The level (+3/+2) lies inside r²SCAN's own valence band, and would leave the gap if it moved with that edge to HSE06's. The charge +2 is stable by only 0.04 eV, which is within this method's error, so it may not be stable at all. HSE06 often makes so wide a gap too narrow, by a few tenths of an eV or, in the widest, by over 2 eV, so levels may lie further from one edge or both than is given, and one just inside the true gap may be missed. The edges' error also passes into the formation energies of charged states, and of those with a shallow or localised carrier.", "Another form of this crystal is 3 meV per atom lower, so this one may be unstable to a distortion that this supercell can't hold."]}, "run_times": {"this_property": ["Our DFT code, r²SCAN single point (8 atoms, 120 k-points): 4 s on 4 vCPUs (Intel Xeon 6975P-C).", "Our DFT code, HSE06 single point (8 atoms, 72 k-points): 10 s on 16 vCPUs (AMD EPYC).", "Our DFT code, r²SCAN single point with band energies (8 atoms, 243 k-points, bands at 4 k-points): 7 s on 4 vCPUs (AMD EPYC 9R45).", "Our DFT code, r²SCAN DFPT Γ-point phonons, permittivity and Born charges with their ground state (8 atoms, 120 k-points, further k-points of its own for the field's response): 43 s on 4 vCPUs (Intel Xeon Platinum 8488C).", "pydefect, finite-size charge corrections, 26 runs: 2 to 3 s each on 4 vCPUs, summing to 64 s.", "Its runs, timed or not, include those on the perfect crystal, and any on an element, but not those behind its hull of competing phases."]}}